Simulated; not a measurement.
{"formula": "NaCuThS3", "space_group": "Cmcm", "property": "band gap", "method": {"name": "HSE06, without phonons or spin–orbit coupling, but for the values that name the coupling", "program": "dft", "known_error": "In our tests on 80 compounds of Cu or Ag, HSE06 missed the measured gap by 0.35 eV on average, and was usually too narrow."}, "notes": ["The change that spin–orbit coupling makes to the gap is from HSE06 made self-consistent with it.", "Coordinates of k are in the reciprocal axes of the conventional cell."], "structure": {"cell": {"a": 4.023, "b": 12.771, "c": 10.606}, "sites": [["Na", "4c", 0, 0.2502, 0.25], ["Cu", "4c", 0, 0.5267, 0.25], ["Th", "4a", 0, 0, 0], ["S", "4c", 0, 0.9227, 0.25], ["S", "8f", 0, 0.3646, 0.5771]], "relaxed_in": "r²SCAN", "starting_structure": "a calculated one from the Alexandria database"}, "values": {"band_gap_eV": 2.83, "gap_type": "indirect", "valence_top_at": "Γ", "conduction_bottom_at": "zone-boundary point k = (0, 1, 0)", "least_direct_gap_eV": 2.9, "least_direct_gap_at": "zone-boundary point k = (0, 1, 0)", "band_gap_with_spin_orbit_eV": 2.82, "least_direct_gap_with_spin_orbit_eV": 2.89}, "ground_state": {"method": "r²SCAN", "program": "dft", "energy_above_hull_meV_per_atom": 4, "band_gap_eV": 2.19, "band_gap_with_spin_orbit_eV": 2.16, "magnetic_order": "none"}, "run_times": {"this_property": ["HSE06 single point, 2 runs (12 atoms): 11 s (12 k-points) and 18 s (48 k-points) on 16 vCPUs (Intel Xeon).", "HSE06+SOC single point (12 atoms, 12 k-points): 39 s on 16 vCPUs (Intel Xeon).", "Together these used 18 vCPU-minutes."]}}